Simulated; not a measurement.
{"formula": "Mn4Rh5Zn", "space_group": "P4/mmm", "property": "altermagnetism and spin splitting", "method": {"name": "r²SCAN", "program": "dft", "known_error": "Its classing of a given order agreed with a second analysis for all 137 antiferromagnets in our tests, so it is as sure as the calculated order and structure."}, "notes": ["These values belong to the calculated collinear order, which may well not be the real one, and another order would have others.", "The remaining notes are on the crystal's structure and ground state.", "r²SCAN can give a metal moments that are too large, or that the real one lacks, and can choose the wrong order.", "r²SCAN's large moments on Mn made several metals' volumes over 5% too large in our tests."], "structure": {"cell": {"a": 3.028, "c": 14.973}, "sites": [["Mn", "2g", 0, 0, 0.1009], ["Mn", "2g", 0, 0, 0.3022], ["Rh", "1c", 0.5, 0.5, 0], ["Rh", "2h", 0.5, 0.5, 0.2008], ["Rh", "2h", 0.5, 0.5, 0.4015], ["Zn", "1b", 0, 0, 0.5]], "relaxed_in": "r²SCAN", "starting_structure": "a calculated one from the Alexandria database"}, "values": {"is_altermagnet": false, "largest_spin_moment_within_a_sphere_μB": 3.73}, "ground_state": {"method": "r²SCAN", "program": "dft", "energy_above_hull_meV_per_atom": 3, "magnetic_order": "antiferromagnetic"}, "notes_on_the_results": {"notes": ["In the calculated order, spins are parallel out to 5.24 Å, and opposed in all of the Mn2–Mn2 pairs at 5.92 Å and in none of the Mn1–Mn2 pairs at 6.03 Å. An element's sites are numbered as they come in the structure. The real crystal's pattern can be another.", "It isn't an altermagnet, since a translation takes one spin's atoms to the other's, which makes the two spins' bands the same at every k-point. None of the orders that were searched is one."]}}